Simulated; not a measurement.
{"formula": "KSbF6", "space_group": "Ia-3", "property": "refractive index and optical absorption", "method": {"name": "r²SCAN by independent particles, moved to HSE06's gap, without excitons, local fields, phonons or spin–orbit coupling", "program": "dft", "known_error": "In our tests on 54 crystals with direct gaps over 1.2 eV, it missed the refractive index measured below the gap by 3% on average, while Abbe numbers were about a quarter too high, and absorption near the edge was often only half the measured."}, "notes": ["If p, d or f levels of Sb form a band edge, spin–orbit coupling mixes them, which can brighten a weak or forbidden transition, though not one that parity forbids.", "The onsets rest on HSE06's gap, which is too narrow in such halides, and leave out excitons, which lower a real edge and so take back part of that error. In our tests on five, that gap lay from 1.5 eV under the measured edge of absorption to 0.3 above it.", "The remaining notes are on the crystal's structure and ground state.", "The gap of a halide in r²SCAN is typically 25 to 35% too narrow, by our tests."], "structure": {"cell": {"a": 10.147}, "sites": [["K", "8a", 0, 0, 0], ["Sb", "8b", 0.25, 0.25, 0.25], ["F", "48e", 0.109, 0.1426, 0.3088]], "relaxed_in": "r²SCAN", "starting_structure": "a calculated one from the Materials Project"}, "values": {"refractive_index_at_long_wavelengths": 1.39, "electronic_permittivity": 1.94, "refractive_index_at_589_nm": 1.4, "abbe_number": 93, "onset_of_direct_absorption_at_1_per_μm_eV": 8.19, "onset_above_band_gap_eV": 0.4, "onset_of_direct_absorption_at_10_per_μm_eV": 8.45, "direct_absorption_at_589_nm_per_μm": 0, "efficiency_of_an_ideal_solar_cell_0.5_μm_thick_by_direct_absorption_percent": 0.0}, "ground_state": {"method": "r²SCAN", "program": "dft", "energy_above_hull_meV_per_atom": 0, "magnetic_order": "none"}, "notes_on_the_results": {"notes": ["Every transition is moved up by 1.48 eV, which makes the least direct gap 7.86 eV, as in HSE06. The band gap in HSE06 is 7.79 eV, and without phonons nothing is absorbed between the two.", "The transition across r²SCAN's least direct gap, at Γ, is forbidden or nearly so: its Kane energy 2|p|²/m is under 0.01 eV. The first transition at that point whose mean Kane energy is 1 eV or more lies 0.37 eV higher.", "Direct absorption that is under 1 per μm, but can still matter in a thick piece, begins at the least direct gap of 7.86 eV.", "Up to 15 eV, the mean ε₂, smoothed by 0.1 eV, has peaks of 1.4 at 9.2 eV, 3.3 at 11.9 eV, 1.7 at 13.4 eV and 2.0 at 14.5 eV."]}, "run_times": {"this_property": ["HSE06 single point with band energies (32 atoms, 3×3×3 k-mesh, bands at 3 k-points): 36 s on 16 vCPUs (AMD EPYC).", "r²SCAN single point with independent-particle optics (32 atoms, 32 k-points, 246 bands, k·p interpolation between the k-points): 1.7 min on 4 vCPUs (AMD EPYC).", "r²SCAN single point with independent-particle optics (32 atoms, 32 k-points, 1 k-point for the optics, 71 empty bands): 35 s on 4 vCPUs (AMD EPYC).", "Together these used 19 vCPU-minutes."]}}